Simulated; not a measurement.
{"formula": "SrY2S4", "space_group": "Cmcm", "property": "point defect", "of": {"defect": "Li on Sr's site"}, "method": {"name": "HSE06 supercell at one k-point, with the atoms held where r²SCAN+rVV10 left them after a search in PBEsol, and corrected for its size", "program": "VASP 6.6.1, with our DFT code for the band gap and the permittivities, and pydefect 0.10.1 for the correction"}, "notes": ["Charges from +1 to −1 were calculated, in a supercell of 70 atoms whose images lie 11.8 Å apart. There, at one mean-value k-point, away from Γ, VASP relaxed ten defect structures with PBEsol, and then, with r²SCAN+rVV10, the best at each charge that the defect held. A relaxation stops, often at its first step in the second functional, once it is predicted to gain under 4 meV more in the first or 8 meV in the second, and that gain is counted. One that runs out of steps may have up to 50 meV left. The size correction (after Kumagai and Oba) uses a static permittivity of 14 to 34 by axis.", "This Li has no valence electron left to give once the defect's charge is −1, so at +1 the further holes are on the host's atoms. Only the nearest neighbours are listed, so longer bonds may be left out.", "The remaining notes are on the crystal's structure and ground state.", "The gap in r²SCAN+rVV10 is typically 20 to 30% too narrow, by our tests."], "caution": "The crystal's structure or ground state is in some doubt; see the notes after the results.", "structure": {"cell": {"a": 3.956, "b": 12.995, "c": 13.351}, "sites": [["Sr", "4c", 0, 0.1124, 0.25], ["Y", "8f", 0, 0.3657, 0.0692], ["S", "4a", 0, 0, 0], ["S", "4c", 0, 0.4491, 0.25], ["S", "8f", 0, 0.2701, 0.615]], "relaxed_in": "r²SCAN+rVV10", "starting_structure": "a calculated one from the Alexandria database"}, "values": {"host_band_gap_eV": 2.24, "stable_charges": [1, -1], "transition_levels": [{"charges": "+1/-1", "above_valence_band_eV": 0.89, "below_conduction_band_eV": 1.35}]}, "ground_state": {"method": "r²SCAN+rVV10", "program": "our DFT code", "energy_above_hull_meV_per_atom": 15, "magnetic_order": "none"}, "notes_on_the_results": {"notes": ["VASP then ran HSE06 on three of the defect's structures and on the perfect cell, with the atoms held. Those are the states that were stable in r²SCAN or might become so, and the hybrid hasn't tested any other charge. The valence-band top is the perfect cell's highest level, moved by r²SCAN's step from its k-point to the true top, and the gap of 2.2 eV is HSE06's by our DFT code.", "As the Fermi level rises through the gap, the defect's charge goes from +1 to −1. (+1/−1) lies 0.89 eV above the valence-band top and 1.35 eV below the conduction-band bottom. It takes more than one electron at once (negative U), and there the charge 0 lies 0.43 eV higher.", "Counting from the valence-band top, the study from r²SCAN+rVV10's energies, in the same gap, has (+1/−1) at 0.82 eV.", "At a charge of −1, it has 5 S at 2.48 to 3.11 Å, where Sr had 6 S at 2.90 to 3.08 Å (of which 2 S are now 4.04 Å away), and lies 1.1 Å off the site. At a charge of +1, it has 6 S at 2.78 to 2.86 Å, where Sr had 6 S at 2.90 to 3.08 Å, and lies 0.6 Å off the site, and 2 S atoms have moved 0.9 Å towards the defect's site, and two S have formed a bond of 2.11 Å.", "The remaining notes are on the crystal's structure and ground state.", "The crystal lies 15 meV per atom above another structure of this formula, one from the Materials Project in space group Pnma."], "on_the_method": {"known_error": "Only two deep acceptors' levels were checked, which were 0.06 and 0.13 eV deeper than measured."}}, "run_times": {"this_property": ["Our DFT code, r²SCAN single point, 2 runs (14 atoms): 8 s (24 k-points) and 19 s (180 k-points) on 4 vCPUs (AMD EPYC).", "Our DFT code, r²SCAN single point with band energies (14 atoms, 24 k-points, bands at 82 k-points): 12 s on 16 vCPUs (AMD EPYC).", "Our DFT code, r²SCAN single point with band energies, 3 runs (14 atoms): from 11 s (24 k-points, bands at 10 k-points) to 17 s (96 k-points, bands at 4 k-points) on 4 vCPUs (AMD EPYC), summing to 42 s.", "Our DFT code, HSE06 single point with band energies (14 atoms, 24 k-points, bands at 1 k-point): 65 s on 16 vCPUs (AMD EPYC).", "Our DFT code, r²SCAN DFPT Γ-point phonons, permittivity and Born charges with their ground state (14 atoms, 48 k-points, further k-points of its own for the field's response): 69 s on 16 vCPUs (AMD EPYC).", "Our DFT code, r²SCAN DFPT Γ-point phonons with their ground state (14 atoms, 192 k-points): 68 s on 16 vCPUs (AMD EPYC).", "pydefect, finite-size charge corrections, 24 runs: 2 to 4 s each on 4 vCPUs, summing to 58 s.", "Its runs, timed or not, include those on the perfect crystal, and the semilocal search for the defect's structures."]}}